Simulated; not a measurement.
{"formula": "Mn5Rh", "space_group": "Cmmm", "property": "orbital make-up of the electronic states", "method": {"name": "r²SCAN, with Löwdin's projections of the states", "program": "our DFT code", "known_error": "In our tests on 61 crystals, our DFT code and VASP agreed within 0.05 eV on a centre and 1 point on a share nine times in ten, but another choice of orbitals often changes a share by 10 to 60% of itself, and typically moves a centre by 0.1 eV, or by 0.3 for an early metal's d and 0.7 for a metal's p."}, "notes": ["Our DFT code projects the states on free atoms' orbitals, made orthogonal by Löwdin's method, and our own script averages over energy, so counts and shares are approximate.", "A shell's centre is the mean energy of the middle 80% of its filled states, over all its element's atoms, and its marks are the means around their 10% and 90% points. Its count includes its share of the bonds, so a formally empty shell has one too.", "Energies are from the Fermi level, and states are counted down to −12 eV. A shell may have gaps between its marks, so its centre is a mean and needn't be a level. Weight in a distant band can pull a mark far out, and the centre too.", "Densities of states are of both spins, and are converged to about 5%, except beside narrow peaks and in dips. Those at the Fermi level are averaged over about 0.1 eV, so beside a steep edge they take in its tail.", "The rest of the states lies in shells that aren't named, such as most elements' outer s, or in no orbital, as between the atoms. Most metals' empty p shells aren't projected on, so their neighbours' counts and shares take in part of that weight.", "The remaining notes are on the crystal's structure and ground state.", "A non-collinear magnetic order, of which none was calculated, may be lower.", "r²SCAN can give a metal moments that are too large, or that the real one lacks, and can choose the wrong order.", "r²SCAN's large moments on Mn made several metals' volumes over 5% too large in our tests."], "caution": "The crystal's structure or ground state is in some doubt; see the notes after the results.", "structure": {"cell": {"a": 3.829, "b": 11.484, "c": 3.861}, "sites": [["Mn", "2a", 0, 0, 0], ["Mn", "4i", 0, 0.3381, 0], ["Mn", "4j", 0, 0.165, 0.5], ["Rh", "2c", 0.5, 0, 0.5]], "relaxed_in": "r²SCAN", "starting_structure": "a calculated one from the Alexandria database"}, "values": {"filled_shells": {"Mn 3d": {"electrons_per_atom": 5.6, "centre_eV": -3.48, "lower_mark_eV": -4.9, "upper_mark_eV": -1.5}, "Rh 4d": {"electrons_per_atom": 8.5, "centre_eV": -3.03, "lower_mark_eV": -5.0, "upper_mark_eV": -1.4}}, "states_at_the_fermi_level_per_eV_per_atom": 0.52, "mean_states_per_eV_per_atom_in_ranges_from_the_fermi_level": {"−1.5 to 0 eV": 0.55, "−0.3 to 0 eV": 0.39, "0 to 0.3 eV": 0.79, "0 to 1.5 eV": 1.22}, "shares_at_the_fermi_level_percent": {"Mn 3d": 72, "Rh 4d": 8, "the rest": 20}, "states_at_the_fermi_level_per_eV_per_atom_of_its_element": {"Mn 3d": 0.45, "Rh 4d": 0.25}}, "ground_state": {"method": "r²SCAN", "program": "our DFT code", "energy_above_hull_meV_per_atom": 22, "magnetic_order": "ferrimagnetic", "kind_of_order_is_decided_in_this_method": false}, "notes_on_the_results": {"notes": ["Within 1.5 eV of the Fermi level the density of states, per eV and atom and averaged over about 0.1 eV, is highest (1.70) at +0.75 eV. Within 1.5 eV of the Fermi level it is lowest (0.37) at −0.15 eV.", "The remaining notes are on the crystal's structure and ground state.", "The magnetic order is undecided, since the lowest states are too close to rank with confidence."]}, "run_times": {"this_property": ["Our DFT code, r²SCAN single point with density of states (6 atoms, 900 k-points, 5,508-point k-mesh for the density of states, spin-polarised): 35 s on 16 vCPUs (AMD EPYC)."]}}